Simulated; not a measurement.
{"case": "H as an interstitial at the interface of NiSi₀.₅Ge₀.₅(10-1) on Si₀.₅Ge₀.₅(111)", "method": "The results below are calculated by density functional theory, and not measured. Each follows the name of its functional. The learned potential PET-MAD relaxed 365 starting structures. From its lowest, the roomiest holes, forms found in other regions and displacements of the best, r²SCAN in our DFT code (PAW, 500 eV, Gaussian smearing of 0.1 eV) relaxed 36 to 0.02 eV/Å on a shifted 3×3 k-mesh, and gave the listed sites' values on 6×5. The slab has a dipole correction. Its two ends are held, at the distance that PET-MAD's relaxation or else the clean cell gave, unless r²SCAN's stress across it was over 0.3 GPa and so reset that. HSE06, also in our DFT code, ran on the whole cell at r²SCAN's structures. Its value is its difference from r²SCAN on 3×3, added to r²SCAN's. Taking that on 2×2 instead moves the energies and shifts that are given by up to 0.03 eV. For 4 of HSE06's sites our DFT code warned that a state with a gap or unpaired electrons might lie lower, which wasn't pursued. Band edges are the bulk crystal's in the same functional, placed in the cell by the potential at its atoms. For the lower density, only each region's lowest site, and any undistorted rival of a distorted one, were relaxed again by r²SCAN in a wider cell, with spin where they had it and values on 3×3. The meshes leave a change of under about 0.03 eV between the densities unresolved. A site has spin only where a moment is given. Nothing has spin–orbit coupling.", "check_against_measurements": "This method failed its check against measurements: r²SCAN missed 14 segregation and partition energies at silicides and germanides by 0.46 eV (root mean square), against 0.28 eV for guessing zero, though nearly all of those rest on one study each and about half weren't at equilibrium. Its shifts at the lowest site missed 22 measured changes in the effective barrier, mostly at unknown densities of dopant, by 0.26 eV, against 0.29 eV for guessing no change, and had the right sign for only 11 of the 15 that were 0.1 eV or more. No measurement tested the segregation energy from the semiconductor's interior, which site is lowest, the barriers themselves, or any value in HSE06 or at the lower density.", "numerical_checks": "In 24 cases at contacts, r²SCAN single points in VASP came within 0.08 eV of our DFT code's for one segregation energy each and any shift, and a finer k-mesh moved those by up to 0.04 eV. A longer search found no lower site for that energy but for a form of Se in Si that only a dense sheet can take. A slab thinner by a fifth moved four dopants' energies at one contact by up to 0.07 eV from the semiconductor's interior and 0.13 eV from the metal's.", "limits": "This is one ordered interface at 0 K, with one dopant atom in each cell. It has no steps, dislocations, vacancies, clusters or second phases, which can dominate a real sample, and nothing tests whether so much of the dopant would dissolve.", "interface": "Calculated figures here are r²SCAN's, unless another method is named. NiSi₀.₅Ge₀.₅ (MnP type, with a = 5.21, b = 3.38 and c = 5.72 Å before straining) is laid with its (10-1) face on Si₀.₅Ge₀.₅(111), and its [1 0 1] direction along the semiconductor's [0 −1 1]. The semiconductor has r²SCAN's own lattice, and the contact is strained to fit it, by +1.4% along that direction and +0.5% across it. That leaves it under a mean tension of 2.2 GPa, which a relaxed film lacks. That stress lowers a dopant's energy inside the contact by about 0.07 eV for each 5 Å³ that it adds, and does the opposite for one that shrinks the crystal. This orientation was picked because it fits a small cell, and needn't be the one in which a real film grows. The SiGe is an ordered stand-in for the random alloy, in which every atom has two Si and two Ge neighbours. The contact's Si and Ge are ordered too. The Si₀.₅Ge₀.₅ ends in a plane of 2 Ge and 2 Si. The next plane has 2 Si and 2 Ge, and the one over it 4 Ni and 2 Ge. At the interface, 2 Si and 1 Ge lie off the contact's own sites, and are counted with it. The bonds from the semiconductor to the contact, up to 1.2 times the sum of the covalent radii, are 2 Ge–Ge of 2.40 to 2.42 Å and 2 Si–Si of 2.38 to 2.44 Å. The slab has 30 Å of the semiconductor under 16 Å of the contact. The contact's far face is held on the strained crystal's sites, and is bare. Hydrogen closes every bond of the semiconductor's far face. The learned potential PET-MAD searched over where each crystal ends and how the two lie, with single atoms of Ni and Si added or removed, and r²SCAN relaxed 10 of its lowest structures. The lowest of those was taken. Short anneals with that potential then found no lower arrangement of the same atoms. The search may have missed a lower structure, and kept only abrupt ones, so any mixing or further reaction of the two crystals is left out. The structure wasn't compared with a measured one.", "definitions": "The segregation energy is that of the cell with H on the lowest site found at the interface, less that with it on the lowest found in one side's interior, both as an interstitial. It is negative where the dopant prefers the interface, which reaches from about 3.2 Å under the boundary to 3.6 Å over it. The boundary is the height at which Si₀.₅Ge₀.₅, below, meets NiSi₀.₅Ge₀.₅. The energies in sites count from that lowest site at the interface. Every cell is neutral and has one dopant, so in an interior too the dopants form a sheet. Its carriers can pass to the other side, 1 to 2 nm away, so that reference isn't a bulk crystal's at a set Fermi level. The shift is the doped cell's barrier for electrons less the clean cell's, from the electrostatic potential at the deep atoms of each side, so that it includes any band bending in the first 1 to 2 nm. The barrier for holes changes by as much the other way. A barrier lies between the Fermi level and a band edge of bulk Si₀.₅Ge₀.₅, and is negative where the Fermi level is in that band. H was also tried in place of Ge, Ni or Si, with DFT only where the potential put that near the lowest. Sites that replace different atoms are compared at the chemical potentials that the crystals Si, Ge and Ni₂SiGe set.", "warnings": ["Some of these results are doubtful; see the notes after them."], "dopant_density_in_1e14_per_cm2": 1.88, "segregation_energy_eV": {"from the interior of Si₀.₅Ge₀.₅": {"r2SCAN": -1.54, "HSE06": -1.63}, "from the interior of NiSi₀.₅Ge₀.₅": {"r2SCAN": -0.71, "HSE06": -0.63}}, "electron_barrier_shift_eV": {"r2SCAN": 0.21, "HSE06": 0.24}, "lowest_site_at_the_interface": {"relaxed_in": "r2SCAN", "place": "the interface", "sort": "as an interstitial", "height_over_the_boundary_A": 0.5, "neighbours": "1 Ge at 1.60 Å"}, "partition_energy_eV": {"inside NiSi₀.₅Ge₀.₅ less inside Si₀.₅Ge₀.₅": {"r2SCAN": -0.83, "HSE06": -1.0}}, "barriers_eV": {"r2SCAN": {"clean": {"for electrons": 0.35, "for holes": 0.25}, "doped": {"for electrons": 0.56, "for holes": 0.04}}, "HSE06": {"clean": {"for electrons": 0.48, "for holes": 0.44}, "doped": {"for electrons": 0.72, "for holes": 0.2}}}, "at_a_lower_density_in_r2SCAN": {"dopant_density_in_1e14_per_cm2": 0.94, "segregation_energy_eV": {"from the interior of Si₀.₅Ge₀.₅": -1.57, "from the interior of NiSi₀.₅Ge₀.₅": -0.73}, "electron_barrier_shift_eV": 0.1, "neighbours_at_the_interface": "1 Ge at 1.60 Å"}, "over_all_sorts_of_site_in_r2SCAN": {"lowest_sort": {"at the interface": "in place of Ge", "inside Si₀.₅Ge₀.₅": "as an interstitial", "inside NiSi₀.₅Ge₀.₅": "as an interstitial"}, "segregation_energy_eV": {"from the interior of Si₀.₅Ge₀.₅": -1.63, "from the interior of NiSi₀.₅Ge₀.₅": -0.8}, "electron_barrier_shift_eV": -0.15}, "sites": [{"relaxed_in": "r2SCAN", "place": "the interior of Si₀.₅Ge₀.₅", "sort": "as an interstitial", "height_over_the_boundary_A": -16.0, "neighbours": "2 Si at 1.64 Å", "counts_as_the_interface": false, "energy_eV": {"r2SCAN": 1.54, "HSE06": 1.63}, "raises_the_upper_ends_levels_against_the_lowers_by_eV": {"r2SCAN": 0.38}}, {"relaxed_in": "r2SCAN", "place": "the interior of Si₀.₅Ge₀.₅", "sort": "as an interstitial", "height_over_the_boundary_A": -16.0, "neighbours": "2 Ge at 1.67 Å", "counts_as_the_interface": false, "energy_eV": {"r2SCAN": 1.55}, "raises_the_upper_ends_levels_against_the_lowers_by_eV": {"r2SCAN": 0.32}}, {"relaxed_in": "r2SCAN", "place": "the interface", "sort": "as an interstitial", "height_over_the_boundary_A": 0.5, "neighbours": "1 Ge at 1.60 Å", "counts_as_the_interface": true, "energy_eV": {"r2SCAN": 0.0, "HSE06": 0.0}, "electron_barrier_shift_eV": {"r2SCAN": 0.21, "HSE06": 0.24}}, {"relaxed_in": "r2SCAN", "place": "the interface", "sort": "as an interstitial", "height_over_the_boundary_A": 0.6, "neighbours": "1 Ge at 1.60 Å", "counts_as_the_interface": true, "energy_eV": {"r2SCAN": 0.03, "HSE06": 0.02}, "electron_barrier_shift_eV": {"r2SCAN": 0.2, "HSE06": 0.24}}, {"relaxed_in": "r2SCAN", "place": "the first atomic layer of NiSi₀.₅Ge₀.₅", "sort": "in place of Ge", "height_over_the_boundary_A": 0.7, "neighbours": "1 Ge at 1.63 Å and 1 Ni at 1.82 Å", "replaces_atom": 88, "moved_off_that_site_A": 1.0, "counts_as_the_interface": true, "energy_eV": {"r2SCAN": -0.09, "HSE06": -0.11}, "electron_barrier_shift_eV": {"r2SCAN": -0.15, "HSE06": -0.16}}, {"relaxed_in": "r2SCAN", "place": "the interface", "sort": "as an interstitial", "height_over_the_boundary_A": 1.1, "neighbours": "1 Ni at 1.53 Å", "counts_as_the_interface": true, "energy_eV": {"r2SCAN": 0.18}, "electron_barrier_shift_eV": {"r2SCAN": -0.06}}, {"relaxed_in": "r2SCAN", "place": "the interface", "sort": "as an interstitial", "height_over_the_boundary_A": 1.2, "neighbours": "1 Ni at 1.56 Å and 1 Si at 1.69 Å", "largest_move_of_another_atom_A": 0.9, "counts_as_the_interface": true, "energy_eV": {"r2SCAN": 0.16}, "electron_barrier_shift_eV": {"r2SCAN": 0.18}}, {"relaxed_in": "r2SCAN", "place": "the interior of NiSi₀.₅Ge₀.₅", "sort": "as an interstitial", "height_over_the_boundary_A": 9.2, "neighbours": "3 Ni at 1.62 to 1.77 Å", "counts_as_the_interface": false, "energy_eV": {"r2SCAN": 0.71, "HSE06": 0.63}}, {"relaxed_in": "r2SCAN", "place": "the interior of NiSi₀.₅Ge₀.₅", "sort": "as an interstitial", "height_over_the_boundary_A": 9.2, "neighbours": "3 Ni at 1.63 to 1.78 Å", "counts_as_the_interface": false, "energy_eV": {"r2SCAN": 0.73}}], "change_in_an_electrons_potential_energy": {"about": "In r²SCAN, with the dopant on that lowest site: the median over the other atoms in slices of 4 Å, against the deep atoms of Si₀.₅Ge₀.₅.", "height_over_the_boundary_A": [-30, -26, -22, -18, -14, -10, -6, -2, 2, 6, 10, 14, 16], "eV": [0.0, 0.0, 0.0, 0.0, 0.0, 0.0, 0.01, 0.0, -0.15, -0.19, -0.2, -0.21, -0.21]}, "structures": {"about": "Cartesian positions in Å, both relaxed in r²SCAN. The doped one has the lowest site at the interface, and began from PET-MAD's relaxed structure. Atoms count from 1.", "cell": [[0.0, 6.7959, 0.0], [-7.8472, 0.0, 0.0], [0.0, 0.0, 61.7188]], "boundary_z": 38.8, "held_atoms": [1, 2, 3, 4, 13, 14, 15, 16, 25, 26, 27, 28, 126, 127, 128, 129, 130, 131, 132, 133, 145, 146, 147, 148, 149, 150, 151, 152], "clean": ["Si -3.906 2.321 8.062", "Ge -1.944 1.154 8.769", "Ge -1.944 5.625 8.037", "Si -3.906 4.532 8.863", "Si -3.904 4.570 11.219", "Ge -1.942 3.422 11.992", "Ge -1.942 1.106 11.210", "Si -3.903 6.789 12.037", "Si -3.902 0.033 14.403", "Ge -1.940 5.692 15.195", "Ge -1.940 3.374 14.430", "Si -3.901 2.250 15.237", "Si -7.829 2.321 8.062", "Ge -5.868 1.154 8.769", "Ge -5.868 5.625 8.037", "Si -7.829 4.532 8.863", "Si -7.827 4.570 11.219", "Ge -5.865 3.422 11.992", "Ge -5.865 1.106 11.210", "Si -7.827 6.789 12.037", "Si -7.825 0.033 14.403", "Ge -5.863 5.692 15.195", "Ge -5.864 3.374 14.430", "Si -7.825 2.250 15.237", "H -3.906 2.386 6.569", "H -1.944 5.560 6.500", "H -7.829 2.386 6.569", "H -5.867 5.560 6.500", "Si -3.900 2.293 17.605", "Ge -1.938 1.160 18.400", "Ge -1.938 5.640 17.634", "Si -3.900 4.512 18.438", "Si -3.898 4.554 20.808", "Ge -1.935 3.423 21.605", "Ge -1.936 1.108 20.837", "Si -3.897 6.775 21.639", "Si -3.896 0.022 24.008", "Ge -1.933 5.687 24.804", "Ge -1.933 3.370 24.044", "Si -3.894 2.240 24.847", "Si -3.891 2.283 27.218", "Ge -1.930 1.147 28.023", "Ge -1.931 5.635 27.240", "Si -3.897 4.510 28.033", "Si -3.898 4.558 30.398", "Ge -1.944 3.420 31.182", "Ge -1.926 1.091 30.467", "Si -3.894 6.763 31.275", "Si -3.888 0.005 33.658", "Ge -1.907 5.667 34.411", "Ge -1.955 3.369 33.606", "Si -3.898 2.238 34.457", "Si -7.823 2.293 17.605", "Ge -5.861 1.160 18.401", "Ge -5.861 5.640 17.634", "Si -7.823 4.512 18.437", "Si -7.821 4.554 20.807", "Ge -5.859 3.422 21.607", "Ge -5.859 1.108 20.838", "Si -7.821 6.775 21.637", "Si -7.820 0.023 24.006", "Ge -5.859 5.688 24.803", "Ge -5.857 3.370 24.046", "Si -7.819 2.240 24.847", "Si -7.817 2.281 27.219", "Ge -5.852 1.153 28.017", "Ge -5.859 5.638 27.238", "Si -7.817 4.505 28.041", "Si -7.816 4.548 30.409", "Ge -5.849 3.424 31.203", "Ge -5.847 1.101 30.457", "Si -7.800 6.758 31.264", "Si -7.788 0.004 33.639", "Ge -5.835 5.655 34.498", "Ge -5.850 3.370 33.639", "Si 0.010 2.257 34.374", "Si -3.887 2.290 36.835", "Ge -1.939 1.128 37.555", "Ge -1.864 5.598 36.844", "Si -3.779 4.477 37.743", "Si -3.250 4.398 40.062", "Ge -1.366 1.008 39.908", "Si -0.017 2.304 36.712", "Ge -5.905 1.178 37.484", "Ge -5.824 5.570 36.982", "Si -7.809 4.441 37.780", "Si -0.032 4.397 40.213", "Ge -6.777 1.083 39.715", "Ni -7.041 1.016 43.625", "Ni -2.861 2.677 43.672", "Ni -1.629 2.956 41.282", "Ni -5.666 0.993 41.605", "Si -1.393 1.013 42.777", "Ge -4.016 2.609 41.501", "Si -7.208 2.757 42.037", "Ge -4.613 1.006 43.746", "Ni -5.162 2.776 45.259", "Ni -1.363 1.008 45.104", "Si -4.884 1.009 46.758", "Ge -7.519 2.696 45.303", "Si -2.892 2.709 45.951", "Ni -6.908 4.399 43.721", "Ni -2.855 6.140 43.669", "Ni -1.629 5.855 41.274", "Ni -5.728 4.419 41.356", "Si -1.311 4.407 43.018", "Ge -4.003 6.200 41.497", "Si -7.222 6.054 42.050", "Ge -4.546 4.410 43.537", "Ni -5.162 6.037 45.263", "Ni -1.386 4.408 45.219", "Si -4.858 4.407 46.818", "Ge -7.516 6.117 45.295", "Si -2.891 6.105 45.949", "Ni -2.613 1.008 47.487", "Ni -6.414 2.699 47.554", "Ge -0.268 1.008 47.418", "Ni -6.165 1.009 51.337", "Ni -2.096 2.706 51.377", "Ni -0.865 2.705 49.052", "Ni -4.913 1.009 49.025", "Si -0.564 1.009 50.609", "Ge -3.216 2.701 49.153", "Si -6.453 2.704 49.809", "Ge -3.811 1.009 51.281", "Ni -1.909 1.009 55.179", "Ni -5.703 2.708 55.219", "Ni -4.457 2.708 52.899", "Ni -0.663 1.009 52.860", "Si -4.171 1.009 54.442", "Ge -6.812 2.708 52.979", "Si -2.195 2.708 53.636", "Ge -7.401 1.009 55.099", "Ni -2.597 4.407 47.527", "Ni -6.414 6.115 47.555", "Ge -0.247 4.408 47.432", "Ni -6.166 4.407 51.332", "Ni -2.096 6.108 51.377", "Ni -0.865 6.108 49.052", "Ni -4.912 4.407 49.046", "Si -0.570 4.407 50.609", "Ge -3.217 6.112 49.153", "Si -6.453 6.110 49.809", "Ge -3.807 4.407 51.290", "Ni -1.909 4.407 55.179", "Ni -5.703 6.106 55.219", "Ni -4.457 6.106 52.899", "Ni -0.663 4.407 52.860", "Si -4.171 4.407 54.442", "Ge -6.812 6.106 52.979", "Si -2.195 6.106 53.636", "Ge -7.401 4.407 55.099"], "doped": ["Si -3.906 2.321 7.993", "Ge -1.944 1.154 8.700", "Ge -1.944 5.625 7.968", "Si -3.906 4.532 8.793", "Si -3.896 4.567 11.149", "Ge -1.933 3.419 11.923", "Ge -1.933 1.103 11.141", "Si -3.894 6.786 11.968", "Si -3.886 0.027 14.335", "Ge -1.923 5.685 15.127", "Ge -1.923 3.368 14.362", "Si -3.884 2.244 15.169", "Si -7.829 2.321 7.993", "Ge -5.868 1.154 8.700", "Ge -5.868 5.625 7.968", "Si -7.829 4.532 8.793", "Si -7.819 4.567 11.149", "Ge -5.856 3.419 11.923", "Ge -5.857 1.103 11.141", "Si -7.817 6.786 11.968", "Si -7.809 0.027 14.335", "Ge -5.846 5.685 15.126", "Ge -5.847 3.368 14.362", "Si -7.808 2.244 15.169", "H -3.906 2.386 6.499", "H -1.944 5.560 6.430", "H -7.829 2.386 6.499", "H -5.867 5.560 6.430", "Si -3.876 2.283 17.537", "Ge -1.913 1.150 18.333", "Ge -1.913 5.631 17.566", "Si -3.874 4.502 18.370", "Si -3.866 4.542 20.741", "Ge -1.902 3.410 21.539", "Ge -1.904 1.096 20.770", "Si -3.864 6.762 21.572", "Si -3.856 0.007 23.942", "Ge -1.892 5.672 24.739", "Ge -1.892 3.355 23.978", "Si -3.852 2.224 24.781", "Si -3.843 2.265 27.153", "Ge -1.881 1.130 27.958", "Ge -1.883 5.617 27.176", "Si -3.848 4.491 27.970", "Si -3.843 4.536 30.336", "Ge -1.887 3.402 31.122", "Ge -1.868 1.072 30.402", "Si -3.831 6.743 31.211", "Si -3.817 -0.016 33.596", "Ge -1.839 5.649 34.367", "Ge -1.891 3.351 33.549", "Si -3.832 2.220 34.397", "Si -7.799 2.283 17.537", "Ge -5.836 1.150 18.333", "Ge -5.837 5.631 17.566", "Si -7.797 4.502 18.370", "Si -7.789 4.542 20.740", "Ge -5.826 3.409 21.540", "Ge -5.827 1.095 20.771", "Si -7.788 6.762 21.571", "Si -7.780 0.007 23.939", "Ge -5.818 5.672 24.736", "Ge -5.816 3.354 23.979", "Si -7.777 2.224 24.781", "Si -7.769 2.263 27.153", "Ge -5.803 1.131 27.950", "Ge -5.810 5.617 27.171", "Si -7.768 4.486 27.975", "Si -7.761 4.525 30.343", "Ge -5.795 3.395 31.133", "Ge -5.790 1.074 30.389", "Si -7.744 6.735 31.199", "Si -7.723 -0.024 33.574", "Ge -5.763 5.617 34.406", "Ge -5.790 3.334 33.566", "Si 0.069 2.228 34.314", "Si -3.817 2.282 36.779", "Ge -1.877 1.123 37.536", "Ge -1.786 5.588 36.814", "Si -3.718 4.473 37.685", "Si -3.186 4.429 40.023", "Ge -1.291 1.088 39.908", "Si 0.050 2.273 36.654", "Ge -5.825 1.163 37.402", "Ge -5.747 5.564 36.873", "Si -7.722 4.410 37.704", "Si 0.021 4.464 40.153", "Ge -6.697 0.815 39.610", "Ni -7.055 1.026 43.627", "Ni -2.860 2.684 43.679", "Ni -1.651 2.996 41.281", "Ni -5.683 1.031 41.608", "Si -1.406 1.022 42.758", "Ge -4.004 2.623 41.484", "Si -7.259 2.759 42.023", "Ge -4.618 1.014 43.725", "Ni -5.166 2.773 45.251", "Ni -1.373 1.012 45.101", "Si -4.893 1.013 46.756", "Ge -7.529 2.701 45.303", "Si -2.903 2.711 45.950", "Ni -6.920 4.402 43.733", "Ni -2.864 6.147 43.663", "Ni -1.609 5.870 41.261", "Ni -5.732 4.345 41.381", "Si -1.320 4.425 43.023", "Ge -4.031 6.199 41.467", "Si -7.196 6.051 42.066", "Ge -4.552 4.413 43.536", "Ni -5.169 6.047 45.257", "Ni -1.397 4.415 45.227", "Si -4.869 4.409 46.810", "Ge -7.526 6.124 45.294", "Si -2.902 6.112 45.945", "Ni -2.622 1.013 47.488", "Ni -6.422 2.703 47.553", "Ge -0.278 1.013 47.415", "Ni -6.168 1.011 51.335", "Ni -2.100 2.708 51.377", "Ni -0.872 2.708 49.055", "Ni -4.920 1.011 49.023", "Si -0.568 1.010 50.610", "Ge -3.223 2.704 49.153", "Si -6.457 2.706 49.808", "Ge -3.814 1.010 51.282", "Ni -1.909 1.009 55.179", "Ni -5.703 2.708 55.219", "Ni -4.457 2.708 52.899", "Ni -0.663 1.009 52.860", "Si -4.171 1.009 54.442", "Ge -6.812 2.708 52.979", "Si -2.195 2.708 53.637", "Ge -7.401 1.009 55.100", "Ni -2.607 4.410 47.525", "Ni -6.422 6.119 47.552", "Ge -0.256 4.410 47.431", "Ni -6.167 4.408 51.331", "Ni -2.100 6.108 51.378", "Ni -0.871 6.110 49.052", "Ni -4.918 4.410 49.040", "Si -0.573 4.409 50.610", "Ge -3.222 6.115 49.153", "Si -6.457 6.112 49.808", "Ge -3.810 4.408 51.290", "Ni -1.909 4.407 55.179", "Ni -5.703 6.106 55.219", "Ni -4.457 6.106 52.899", "Ni -0.663 4.407 52.860", "Si -4.171 4.407 54.442", "Ge -6.812 6.106 52.979", "Si -2.195 6.106 53.637", "Ge -7.401 4.407 55.100", "H -6.889 6.052 39.310"]}, "notes_on_the_results": {"warnings": ["In r²SCAN the Fermi level of the doped cell lies at or past a band edge of Si₀.₅Ge₀.₅. Carriers then limit the shift, which depends on the method's gap and the slab's thickness."]}, "run_times": ["r²SCAN relaxation in our DFT code, 39 runs (152 to 153 atoms): 312 to 880 s each on 16 vCPUs (AMD EPYC).", "search of the dopant's sites with the learned potential PET-MAD (152 atoms): 886 s on 16 vCPUs (AMD EPYC).", "r²SCAN single point in our DFT code, 27 runs (2 to 153 atoms): 5 to 1,240 s each on 16 vCPUs (AMD EPYC).", "r²SCAN relaxation in our DFT code, 6 runs (153 to 305 atoms): 370 to 709 s each on 32 vCPUs (AMD EPYC).", "HSE06 single point in our DFT code, 6 runs (152 to 153 atoms): 266 to 688 s each on 60 vCPUs (AMD EPYC, Intel Xeon).", "HSE06 single point in our DFT code, 6 runs (152 to 153 atoms): 157 to 269 s each on 32 vCPUs (AMD EPYC).", "HSE06 single point in our DFT code (2 atoms): 7 s on 16 vCPUs (AMD EPYC).", "r²SCAN single point in our DFT code, 4 runs (304 to 305 atoms): 423 to 770 s each on 32 vCPUs (AMD EPYC).", "r²SCAN band edges of a bulk crystal in our DFT code, 2 runs (4 atoms): 8 to 9 s each on 16 vCPUs (AMD EPYC).", "HSE06 band edges of a bulk crystal in our DFT code (4 atoms): 20 s on 16 vCPUs (AMD EPYC)."]}